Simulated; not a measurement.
{"title": "Selective deposition: a molecule's loss from a full layer of AcOH [acetic acid] on a disordered RuO₂ layer on Ru(0001), with 3.8 OH per nm² (a model of ruthenium's native oxide), by H₂O [water]", "notation": "A star marks what is bound to the surface. Where an atom or a bond is called the face's, it may be the layer's.", "scope": "Only a few sorts of loss were searched, and “the by-product” is whatever leaves the layer. The co-reactant has to react within the layer. Any that splits elsewhere on the metal and diffuses in is left out. No other isomer of what leaves was searched.", "series": [{"series": "Selective deposition: a molecule's loss from a layer of AcOH [acetic acid] on each surface, by H₂O [water]", "what_changes": "the surface"}, {"series": "Selective deposition: a molecule's loss from a layer of each inhibitor on a disordered RuO₂ layer on Ru(0001), with 3.8 OH per nm² (a model of ruthenium's native oxide), by H₂O [water]", "what_changes": "the inhibitor"}, {"series": "Selective deposition: a molecule's loss from a layer of AcOH [acetic acid] on a disordered RuO₂ layer on Ru(0001), with 3.8 OH per nm² (a model of ruthenium's native oxide), by each co-reactant", "what_changes": "the co-reactant"}], "method": {"slab": "The slab has 3 atomic layers of the metal, of which the lowest is held at the bulk's places, under 16 formula units of RuO₂ that a learned potential cooled from 1400 K. r²SCAN+rVV10 chose the places of three split water molecules, and then relaxed shaken forms and the potential's annealed ones, until 60 further shakes gained under 0.02 eV. It carries a layer of C₂H₃O₂ from AcOH, held by O–Ru bonds, in place of some of the face's OH (AcOH + OH* → C₂H₃O₂* + H₂O), with 6 in the cell, or 3.8 per nm². Learned potentials proposed that packing, and it's full by our own criterion. For each sort of loss up to three molecules were tried, from the half that the potential finds better held (or the nearest pairs, for a disulfide), and the easiest is given. A weaker one may go sooner, and the last ones later. For this record DFT relaxed all but the 25 held atoms of the slab's 162 (Ru₉₁C₁₂H₁₈O₄₁), in a periodic cell of 13.49 by 13.49 Å at 120° (1.57 nm²) that is 27.5 Å high.", "dft": "Plane-wave PAW DFT, with a cutoff of 540 eV (around which the plane waves fade out), the single k-point (0.25, 0.25), Gaussian smearing of 0.2 eV and a dipole correction. Each gas is one molecule in a box, at the same cutoff. Structures were converged on r²SCAN+rVV10's own forces, to 0.03 eV/Å unless a doubt says otherwise, by our optimiser, in which a learned potential only chooses the next point. Each energy is then a single point with a search for lower electronic states, magnetic ones included. The values in optB88-vdW, rev-vdW-DF2 and RPBE are such single points on r²SCAN+rVV10's structures, and not those methods' own minima or saddles. RPBE has no dispersion term, so can put a state that dispersion binds, as it does a large adsorbed molecule, far too high.", "search_for_poses": "The bound state is the lowest unreacted one that the searches for reactions met, so only places near the reacting sites were tried.", "search_for_reactions": "The sorts of reaction were chosen by rule, from the molecule's groups and the face's sites. Each was searched with the potential PET-MAD (PET-MAD-S 1.6, learned from r²SCAN without spin), with D3(BJ) added, from many docked starts at a few sites of each kind, by climbing from half-made bonds and by driving them. DFT followed the likeliest paths of the likeliest sorts, going by their tops and by how firmly their products are held. A product is its own path's, and a lower one may lie at another site. A saddle has a negative curvature in DFT, and was followed down on both sides. No barrier was searched for between the gas, the bound state and a path's own start. A lower path, or another reaction altogether, may exist.", "warnings": "The optimiser's points go through the program's interface for dynamics, which can warn of a trajectory's energy whenever the search jumps to an unrelated structure. A real change of electronic state at a given structure shows against its single point, and is then listed as a doubt.", "states": "All of these are r²SCAN+rVV10's, unless a key names another method. An atom's number is its place in the cell, and a bonded neighbour is any atom within about 1.3 times the sum of the covalent radii, which at a saddle can be a mere contact. Energies count from the surface before the step, with any arriving gas far away. An imaginary wavenumber is from DFT's curvature along a direction that the optimiser's model gave, so its size is a lower limit. Atoms' moments are Hirshfeld's. Where a molecule has no bound empty level, its LUMO is a state of its box. A d band's centre is taken from 10 eV below the Fermi level to 5 eV above. The dipole is the whole cell's, and is positive where its positive end is on top. Positions are those of the molecule and the atoms that hold it, with the vacuum along +z."}, "known_errors": ["This method's transition states missed our check against measurements: r²SCAN+rVV10 put 18 of 19, mostly of small molecules on silicon and metals, lower against the gas than experiments do, and was off by 0.38 eV on average (76% of their mean size, or 3.7 decades in a rate at 250 °C), and rev-vdW-DF2 by 0.30 eV (59%). A second check judged r²SCAN+rVV10's mean errors by pass marks that we fixed beforehand. Its measurements are mostly of small molecules, and its desorptions mostly of weakly bound ones, near 200 K. The 55 free-energy barriers to desorption from metals were 22% off, mostly too high, which passes, but is no better than guessing one value for all (rev-vdW-DF2 was 30% off, mostly too low, and misses). Without Au and Ag r²SCAN+rVV10's error is 32%, which would miss. The 31 on bare oxides and graphite were 18% off, which passes (rev-vdW-DF2 was 29% off, and misses). The 20 prefactors of desorption were 1.5 decades off, mostly too high, which only just passes, but is no better than guessing one value for all. The 16 free-energy barriers to a first reaction on metals were 26% off, mostly too low, which misses (rev-vdW-DF2 was 26% off, mostly too low, and misses). The 14 free-energy barriers to a layer's decomposition on metals were 51% off, mostly too high, which misses, and is no better than guessing one value for all (rev-vdW-DF2 was 50% off, and misses). The worst was four times too high, in a perfect layer that left its fragments no free site, and 3 more layers gave no value. The 10 chances that a precursor reacts at a collision were 4.2 decades off, too high in 8, which misses, and is no better than guessing one value for all (rev-vdW-DF2 was 4.0 decades off, too high in 8, and misses). About half of those references are our estimates from the dose that saturates a face, whereas the calculation is for its best site. The 12 chances that H₂ or CH₄ reacts at a collision with a metal were 1.6 decades off, too high in 12, which passes (rev-vdW-DF2 was 1.0 decades off, too high in 10, and passes). The 43 full layers' densities were 27% off, which misses. On metals the outcome was right for 42 of 43 molecules that react on heating, and 18 of 27 that leave whole, which misses. Another 5 of its slowest cases hadn't ended. No rate was checked for a precursor of Mo, Ru or Hf, on a native oxide, or for any precursor on a layer.", "Outside the rates, energies are electronic ones, extrapolated to no smearing, with no zero-point, thermal or entropy terms and no spin–orbit coupling. They hold for this slab and coverage, and the slab's size wasn't varied for this case.", "The layer is one small, perfect patch, and its neighbours' rearranging adds noise to every energy. A molecule beside a gap, a step or an earlier loss may go much sooner. One that has made further bonds to the face or to its neighbours, which this layer leaves out, may go much later.", "These are calculated steps on ideal slabs, and no forecast of whether or where a film grows, even where the methods agree. A rule that we built on such steps called 22 of 50 published cases of selective deposition rightly (44%), where always saying “no selectivity” gets 25."], "doubts": ["Some of these results are doubtful; see the notes after them."], "binding": {"value": {"quantity": "adsorption energy, which is negative where it binds. With its sign turned it's the barrier to desorption, if none lies in the way of adsorption", "eV": {"r²SCAN+rVV10": -1.34, "optB88-vdW": -1.16, "rev-vdW-DF2": -1.12, "RPBE": -0.32}, "agreement": "The slab's 3 methods with dispersion agree on the sign, and span 0.22 eV, or 16% of r²SCAN+rVV10's value. RPBE, without dispersion, has the same sign as r²SCAN+rVV10."}, "held_by": "1 bond between its O and the face's Ru and 2 hydrogen bonds between its H and the face's O", "shortest_distances_Å": {"its O to the face's Ru": 2.1, "its H to the face's O": 1.63}, "its_most_stretched_bond": "O–H, by 4%", "states": {"the surface alone": {"bonded_neighbours_Å": {"Ru76": "O120 1.84, O102 1.97, O99 1.98, O93 2.13, Ru65 2.65, Ru64 3.10", "O78": "Ru107 2.03, Ru92 2.03, Ru70 2.06"}, "bader_charges_e": {"Ru76": 1.21, "O78": -0.89}, "moments_muB": {"cell": -1.7, "Ru76": -0.61, "O78": 0.0}, "work_function_eV": 4.45, "d_band_centres_from_the_fermi_level_eV": {"Ru76": -1.71}, "cell's_moment_by_method_muB": {"r²SCAN+rVV10": 1.7, "rev-vdW-DF2": 0.4, "optB88-vdW": 0.5, "RPBE": 0.6}, "dipole_e_Å": 0.7}, "the free molecule": {"bonded_neighbours_Å": {"O163": "H164 0.96, H165 0.96", "H165": "O163 0.96"}, "bader_charges_e": {"O163": -1.13, "H165": 0.57}, "homo_lumo_gap_eV": {"r²SCAN+rVV10": 7.22}}, "the bound molecule": {"bonded_neighbours_Å": {"Ru76": "O120 1.85, O99 1.97, O102 2.03, O163 2.10, O93 2.15, Ru65 2.70", "O78": "Ru107 2.04, Ru92 2.04, Ru70 2.09", "O163": "H165 0.99, H164 1.00, Ru76 2.10", "H165": "O163 0.99"}, "bader_charges_e": {"Ru76": 1.33, "O78": -0.96, "O163": -1.17, "H165": 0.65, "sum over the atoms from the gas": 0.13}, "moments_muB": {"cell": -1.98, "Ru76": -0.46, "O78": 0.0, "O163": -0.01, "H165": 0.0}, "work_function_eV": 4.38, "dipole_e_Å": 0.77}}, "vibrations": {"method": "r²SCAN+rVV10, harmonic, with imaginary wavenumbers written as negative", "moving_atoms": "H2O3", "zero_point_energy_less_the_reactants_eV": 0.12, "wavenumbers_per_cm": [3130, 3103, 1533, 1112, 1041, 916, 670, 565, 468, 451, 413, 394, 263, 237, 208]}, "positions_Å": "Ru65 7.98 -1.66 10.19; Ru70 10.95 -1.62 10.25; Ru76 8.52 -2.37 12.73; O78 11.77 -1.67 12.17; Ru92 13.22 -0.25 12.27; O93 9.35 -0.92 11.38; O99 8.06 -3.93 13.84; O102 9.72 -3.86 12.07; Ru107 13.50 -2.74 12.27; O120 7.58 -1.25 13.87; O163 10.09 -2.03 14.09; H164 10.16 -2.74 14.78; H165 10.88 -2.01 13.49"}, "notes_on_the_binding": ["In optB88-vdW the atoms' moments differ much from r²SCAN+rVV10's in the surface alone and the bound molecule.", "In rev-vdW-DF2 the atoms' moments differ much from r²SCAN+rVV10's in the surface alone and the bound molecule.", "In RPBE the atoms' moments differ much from r²SCAN+rVV10's in the surface alone and the bound molecule."], "reactions": [{"sort": "the group's replacement by the co-reactant", "equation": "C₂H₃O₂* + H₂O → AcOH + OH*", "reacting_bonds": {"where_the_path's_search_began": "at a Ru atom bonded to four O, for the third molecule that was tried", "bonds_to_form": ["H164–O152"], "bonds_to_break": ["O163–H164"], "pairs_that_the_search_drew_together": ["O163–Ru76"], "bonds_free_to_break_or_stay": ["O152–Ru89", "O152–Ru119"]}, "outcome": "One saddle was found on the path. The product has a lower form, which a learned potential found and DFT relaxed, and the way to it wasn't calculated.", "doubts": ["Some of these results are doubtful; see the notes after them."], "values": [{"quantity": "barrier, from the bound molecule to the highest saddle", "eV": {"r²SCAN+rVV10": 1.61, "optB88-vdW": 1.44, "rev-vdW-DF2": 1.37, "RPBE": 1.22}, "agreement": "The slab's 3 methods with dispersion span 0.24 eV, or 15% of r²SCAN+rVV10's value."}, {"quantity": "energy of the highest saddle, from the reactants apart", "eV": {"r²SCAN+rVV10": 0.27, "optB88-vdW": 0.28, "rev-vdW-DF2": 0.25}}, {"quantity": "reaction energy with all the products on the surface, from the reactants apart", "eV": {"r²SCAN+rVV10": -0.15, "optB88-vdW": 0.0, "rev-vdW-DF2": -0.02, "RPBE": 0.6}, "agreement": "The slab's 3 methods with dispersion span 0.15 eV, or 100% of r²SCAN+rVV10's value. RPBE, without dispersion, has the opposite sign to r²SCAN+rVV10."}, {"quantity": "reaction energy with the by-product in the gas, from the reactants apart", "eV": {"r²SCAN+rVV10": 0.96, "optB88-vdW": 1.0, "rev-vdW-DF2": 0.83, "RPBE": 0.27}, "agreement": "The slab's 3 methods with dispersion agree on the sign, and span 0.17 eV, or 18% of r²SCAN+rVV10's value. RPBE, without dispersion, has the same sign as r²SCAN+rVV10."}, {"quantity": "the same, with the product in its settled form", "eV": {"r²SCAN+rVV10": 0.77, "optB88-vdW": 0.73, "rev-vdW-DF2": 0.54, "RPBE": 0.11}, "agreement": "The slab's 3 methods with dispersion agree on the sign, and span 0.23 eV, or 30% of r²SCAN+rVV10's value. RPBE, without dispersion, has the same sign as r²SCAN+rVV10."}, {"quantity": "desorption energy of the by-product, which includes the surface's relaxation afterwards, with no barrier searched for", "eV": {"r²SCAN+rVV10": 1.11, "optB88-vdW": 1.0, "rev-vdW-DF2": 0.85, "RPBE": -0.33}, "agreement": "The slab's 3 methods with dispersion agree on the sign, and span 0.26 eV, or 23% of r²SCAN+rVV10's value. RPBE, without dispersion, has the opposite sign to r²SCAN+rVV10."}], "notes": ["In optB88-vdW the atoms' moments differ much from r²SCAN+rVV10's in the surface before the step, the saddle, the path's end, the adsorbed complex, the surface after the step and the settled product.", "In rev-vdW-DF2 the atoms' moments differ much from r²SCAN+rVV10's in the surface before the step, the saddle, the path's end, the adsorbed complex, the surface after the step and the settled product.", "In RPBE the atoms' moments differ much from r²SCAN+rVV10's in the surface before the step, the saddle, the path's end, the adsorbed complex, the surface after the step and the settled product."], "states": [{"state": "the path's start", "is": "a minimum", "energy_eV": -1.26, "lengths_Å": {"H164–O152": 3.33, "O163–H164": 0.99, "O163–Ru76": 2.13, "O152–Ru89": 2.08, "O152–Ru119": 2.1}}, {"state": "the saddle", "is": "a saddle", "energy_eV": 0.27, "lengths_Å": {"H164–O152": 1.12, "O163–H164": 1.4, "O163–Ru76": 2.02, "O152–Ru89": 2.15, "O152–Ru119": 2.96}, "angles_deg": {"O163–H164–O152": 177, "Ru89–O152–H164": 105, "Ru119–O152–H164": 119}, "imaginary_wavenumber_per_cm": 432, "bonded_neighbours_Å": {"Ru76": "O120 1.85, O99 1.96, O102 2.02, O163 2.02, O93 2.14, Ru65 2.67", "Ru89": "O109 1.90, O111 1.97, O106 1.98, O115 2.03, O131 2.05, O152 2.15", "Ru119": "O105 1.86, O91 1.99, O106 2.01, O115 2.02, Ru67 2.64, Ru61 2.72, Ru62 2.93", "O152": "H164 1.12, C150 1.37, Ru89 2.15", "O163": "H165 0.97, Ru76 2.02", "H164": "O152 1.12"}, "bader_charges_e": {"Ru76": 1.41, "Ru89": 1.73, "Ru119": 1.31, "O152": -1.17, "O163": -1.07, "H164": 0.65}, "moments_muB": {"cell": -0.03, "Ru76": -0.36, "Ru89": -0.46, "Ru119": -0.75, "O152": 0.0, "O163": -0.02, "H164": 0.0}, "work_function_eV": 4.56, "dipole_e_Å": 0.61, "other_bonds_since_the_reactants": "Ru55–O90 formed, and Ru60–O90, Ru67–O115 and Ru98–O105 parted"}, {"state": "the path's end", "is": "a minimum", "energy_eV": -0.15, "lengths_Å": {"H164–O152": 1.03, "O163–H164": 2.99, "O163–Ru76": 1.93, "O152–Ru89": 2.21, "O152–Ru119": 2.75}, "bonded_neighbours_Å": {"Ru76": "O120 1.87, O163 1.93, O99 1.94, O102 2.02, O93 2.18, Ru65 2.73", "Ru89": "O109 1.88, O111 1.94, O106 1.95, O115 2.02, O131 2.04, O152 2.21", "Ru119": "O105 1.88, O91 1.97, O115 2.00, O106 2.02, Ru67 2.61, Ru61 2.77, Ru62 2.88", "O152": "H164 1.03, C150 1.40, Ru89 2.21", "O163": "H165 0.98, Ru76 1.93", "H164": "O152 1.03"}, "bader_charges_e": {"Ru76": 1.53, "Ru89": 1.76, "Ru119": 1.32, "O152": -1.17, "O163": -0.99, "H164": 0.66}, "moments_muB": {"cell": -1.23, "Ru76": -0.95, "Ru89": -0.52, "Ru119": -0.95, "O152": -0.01, "O163": -0.11, "H164": 0.0}, "work_function_eV": 4.65, "dipole_e_Å": 0.53, "other_bonds_since_the_reactants": "Ru67–O115 and Ru98–O105 parted"}, {"state": "the surface after the step", "is": "a minimum", "lengths_Å": {"O163–Ru76": 1.92}, "bonded_neighbours_Å": {"Ru76": "O120 1.85, O163 1.92, O99 1.95, O102 2.02, O93 2.19, Ru65 2.74", "Ru89": "O109 1.85, O106 1.94, O111 1.95, O115 2.04, O131 2.06", "Ru119": "O105 1.82, O91 1.97, O106 2.01, O115 2.30, Ru67 2.68, Ru61 3.00, Ru62 3.14", "O163": "H165 0.98, Ru76 1.92"}, "bader_charges_e": {"Ru76": 1.5, "Ru89": 1.62, "Ru119": 1.23, "O163": -0.98}, "moments_muB": {"cell": -3.2, "Ru76": -0.69, "Ru89": -0.69, "Ru119": -1.22, "O163": -0.08}, "work_function_eV": 4.64, "cell's_moment_by_method_muB": {"r²SCAN+rVV10": 3.2, "rev-vdW-DF2": 0.7, "optB88-vdW": 0.8}, "dipole_e_Å": 0.53, "other_bonds_since_the_reactants": "Ru72–O115 formed, and Ru98–O105 parted"}, {"state": "the leaving gas", "is": "a molecule of C₂H₄O₂", "lengths_Å": {"H164–O152": 0.97}, "bonded_neighbours_Å": {"O152": "H164 0.97, C150 1.36", "H164": "O152 0.97"}, "bader_charges_e": {"O152": -1.15, "H164": 0.59}, "homo_lumo_gap_eV": {"r²SCAN+rVV10": 6.05}}, {"state": "the settled product", "bonded_neighbours_Å": {"Ru76": "O120 1.86, O163 1.92, O99 1.94, O102 2.04, O93 2.20, Ru65 2.73", "Ru89": "O109 1.85, O106 1.87, O111 1.95, O115 2.03, O131 2.07", "Ru119": "O105 1.97, O91 1.99, O106 2.10, O86 2.20, Ru62 2.61, Ru67 2.64, Ru61 3.02", "O163": "H165 0.98, Ru76 1.92"}, "bader_charges_e": {"Ru76": 1.48, "Ru119": 1.08, "O163": -0.98}, "moments_muB": {"cell": 0.25, "Ru76": -0.65, "Ru89": -0.54, "Ru119": 0.76, "O163": -0.07}, "work_function_eV": 4.64, "dipole_e_Å": 0.54}], "positions_Å": {"the saddle": "Ru61 -0.07 12.43 10.17; Ru62 -1.29 14.74 10.17; Ru65 1.25 10.02 10.12; Ru67 1.32 14.77 10.06; Ru76 1.62 9.35 12.69; Ru89 2.84 13.95 14.03; O91 -0.27 12.08 12.06; O93 2.58 10.72 11.35; O99 1.18 7.77 13.76; O102 2.93 7.93 12.10; O105 -1.06 14.67 13.21; O106 1.42 15.24 13.55; O109 3.95 12.53 14.63; O111 4.23 15.27 13.57; O115 2.35 13.32 12.16; Ru119 0.44 13.92 12.39; O120 0.43 10.22 13.80; O131 3.00 14.73 15.92; C149 0.89 11.05 16.57; C150 0.87 12.35 15.82; O151 0.31 13.35 16.18; O152 1.55 12.34 14.63; H153 0.03 10.46 16.24; H154 0.79 11.26 17.63; H155 1.78 10.45 16.36; O163 2.82 10.24 14.05; H164 2.13 11.40 14.40; H165 3.66 10.41 13.60"}, "notes_on_the_results": {"doubts": ["By the saddle, Ru55–O90 formed too. The energies include that.", "The single point of the path's start has a force of 0.18 eV/Å, where the run that made its structure had 0.02.", "The single point of the saddle, whose energy is the one used, lies 0.08 eV above the run that made its structure, so the two are probably in different electronic states.", "The program warned of the electronic state or energy of the saddle (lower energy magnetic state).", "The single point of the settled product has a force of 0.13 eV/Å, where the run that made its structure had 0.01.", "The program warned of the electronic state or energy of the settled product (changed order, unconfirmed state)."]}}], "notes_on_the_results": {"doubts": ["This is one patch of 1.6 nm², whose sites differ from each other and from other patches', and it has many forms of much the same energy. Its thickness and oxygen content were set, and not calculated. In r²SCAN+rVV10 some of its Ru have weak moments, which weren't checked against a measurement.", "The layer is crowded, in that its weakest molecule gains 0.8 eV less than a lone one in r²SCAN+rVV10. Any one molecule's loss can relieve that, so a fast loss may only thin the layer."]}, "run_times": ["r²SCAN+rVV10 relaxation, with the learned potential PET-MAD choosing the steps, 5 runs (157 to 165 atoms): 1,440 to 9,255 s each on 16 vCPUs (AMD EPYC, Intel Xeon).", "r²SCAN+rVV10 single point, with a search for lower electronic states, 9 runs (157 to 165 atoms): 1,209 to 5,256 s each on 16 vCPUs (AMD EPYC, Intel Xeon).", "r²SCAN+rVV10 relaxation of a molecule in the DFT code, with the learned potential PET-MAD choosing the steps, 2 runs (3 to 8 atoms): 14 to 19 s each on 8 vCPUs (AMD EPYC).", "r²SCAN+rVV10 single point of a molecule in the DFT code, with a search for lower electronic states, 2 runs (3 to 8 atoms): 15 to 53 s each on 8 vCPUs (AMD EPYC, Intel Xeon).", "search for the step's paths with the learned potential PET-MAD and D3(BJ) (165 atoms): 4,727 s on 32 vCPUs (AMD EPYC).", "a run of the DFT code that needed more memory, 8 runs (162 to 165 atoms): 2,588 to 14,136 s each on 16 vCPUs (AMD EPYC, Intel Xeon).", "r²SCAN+rVV10 search for saddles and their ends in the DFT code, with the learned potential PET-MAD choosing the steps (165 atoms): 19,234 s on 32 vCPUs (Intel Xeon).", "r²SCAN+rVV10 relaxation, with the learned potential PET-MAD choosing the steps (165 atoms): 1,159 s on 32 vCPUs (Intel Xeon).", "anneals by molecular dynamics, and relaxations with a learned potential, and not DFT (157 atoms): 51 s on one shared H100.", "rev-vdW-DF2 single point, with a search for lower electronic states, 2 runs (157 to 162 atoms): 1,594 to 2,607 s each on 16 vCPUs (Intel Xeon).", "optB88-vdW single point, with a search for lower electronic states, 2 runs (157 to 162 atoms): 754 to 1,637 s each on 16 vCPUs (AMD EPYC, Intel Xeon).", "RPBE single point, with a search for lower electronic states, 2 runs (157 to 162 atoms): 1,030 to 1,885 s each on 16 vCPUs (Intel Xeon).", "rev-vdW-DF2 single point of a molecule in the DFT code, with a search for lower electronic states, 2 runs (3 to 8 atoms): 9 to 67 s each on 8 vCPUs (AMD EPYC, Intel Xeon).", "optB88-vdW single point of a molecule in the DFT code, with a search for lower electronic states, 2 runs (3 to 8 atoms): 16 s each on 8 vCPUs (AMD EPYC).", "RPBE single point of a molecule in the DFT code, with a search for lower electronic states, 2 runs (3 to 8 atoms): 6 to 38 s each on 8 vCPUs (AMD EPYC, Intel Xeon).", "rev-vdW-DF2 single points on 4 structures in the DFT code, with a search for lower electronic states (165 atoms): 4,123 s on 16 vCPUs (Intel Xeon).", "optB88-vdW single points on 4 structures in the DFT code, with a search for lower electronic states (165 atoms): 2,732 s on 16 vCPUs (AMD EPYC).", "RPBE single points on 4 structures in the DFT code, with a search for lower electronic states (165 atoms): 5,275 s on 16 vCPUs (Intel Xeon).", "r²SCAN+rVV10 force constants by finite differences in the DFT code, 6 runs (162 to 165 atoms): 1,601 to 8,890 s each on 32 vCPUs (AMD EPYC, Intel Xeon).", "r²SCAN+rVV10 force constants by finite differences in the DFT code, 2 runs (157 to 162 atoms): 2,079 to 4,835 s each on 16 vCPUs (AMD EPYC, Intel Xeon).", "r²SCAN+rVV10 force constants by finite differences in the DFT code, 2 runs (3 to 8 atoms): 57 to 157 s each on 8 vCPUs (AMD EPYC)."]}